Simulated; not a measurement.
{"formula": "Zr5In", "space_group": "P-62m", "property": "plasma frequency and Fermi velocity", "method": {"name": "r²SCAN", "program": "The DFT code and BoltzTraP2 26.3.1", "known_error": "In our tests on 28 metals, its plasma frequencies missed the measured ones by 13% in the median and were mostly too high, most of all in the magnets Fe and FeSn, at 1.7 and 2.6 times the measured."}, "notes": ["BoltzTraP2 interpolated the bands from 133 irreducible k-points. The sums over the Fermi surface are at 300 K, without spin–orbit coupling. The plasma frequency is Drude's, unscreened. All electrons are taken to have one mean free path λ, which isn't calculated. Correlations that make electrons heavier are left out."], "caution": "The crystal's structure or ground state is in some doubt; see the notes after the results.", "values": {"plasma_frequency_eV": 2.5, "rms_fermi_velocity_1e5_m_per_s": 2.82, "resistivity_times_mean_free_path_1e-16_ohm_m2": 22.8, "lowest_plasma_frequency_eV": 2.34, "highest_plasma_frequency_eV": 2.79, "resistivity_times_mean_free_path_along_best_axis_1e-16_ohm_m2": 19.7, "resistivity_times_mean_free_path_along_worst_axis_1e-16_ohm_m2": 24.8}, "structure": {"cell": {"a": 5.546, "c": 5.186}, "sites": [["Zr", "2c", "1/3", "2/3", 0], ["Zr", "3g", 0.3229, 0, 0.5], ["In", "1a", 0, 0, 0]], "relaxed_in": "r²SCAN", "starting_structure": "a calculated one from the Open Quantum Materials Database"}, "ground_state": {"method": "r²SCAN", "program": "dft", "energy_above_hull_meV_per_atom": 64, "magnetic_order": "none"}, "notes_on_the_results": {"notes": ["The plasma frequency is 2.34 eV in the ab plane and 2.79 along c, with a root mean square of 2.50. On their own k-mesh, these sums have 0.69 states per eV and atom at the Fermi level.", "The resistivity times λ is 24.8 × 10⁻¹⁶ Ω m² in the ab plane and 19.7 along c, with a harmonic mean of 22.8.", "The remaining notes are on the crystal's structure and ground state.", "Another structure of this formula, one from Alexandria in space group Cmmm, lies 34 meV per atom below the crystal."]}, "run_times": {"this_property": ["r²SCAN single point with band energies, 2 runs (6 atoms, 392 k-points): 15 s (bands at 60 k-points) and 26 s (bands at 133 k-points) on 4 vCPUs (Intel Xeon).", "r²SCAN single point with band energies (6 atoms, 392 k-points, bands at 320 k-points): 18 s on 16 vCPUs (Intel Xeon).", "BoltzTraP2, band interpolation and Boltzmann transport, 2 runs (6 atoms, 6 bands): 3 s (133 irreducible k-points) and 4 s (60 irreducible k-points) on 4 vCPUs (AMD EPYC).", "Together these used 8.0 vCPU-minutes."]}}